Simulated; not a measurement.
{"conductor": "Re (hcp)", "space_group": "P6_3/mmc (194)", "shape": "a free-standing (10-10) film with both faces ending in Re that, as cut, lies 0.80 Å above the next layer", "atoms_in_the_bare_cut's_repeat": "Re6", "nominal_thickness_nm_at_r²SCAN's_lattice": 0.72, "series": ["The (10-10) films of Re (hcp) with both faces ending in Re that, as cut, lies 0.80 Å above the next layer", "Conductors' bare films of about 0.7 nm in thickness"], "about": "The ballistic conductance counts the channels that are open along the current, with the atoms at rest. It's the most that this perfect periodic structure could pass, with ideal contacts, and isn't a resistivity: a real line conducts far less once it's longer than a mean free path, and roughness can scatter its surface's states most.", "method": "Plane-wave PAW DFT in VASP, in r²SCAN, PBEsol, RPBE and PBEsol+SOC, at 450 eV, with the datasets Re, about 15 Å of vacuum and no dipole correction. The structure is r²SCAN's, and in PBEsol and RPBE it's scaled evenly to that method's own bulk volume, without being relaxed again. PBEsol+SOC adds spin–orbit coupling to PBEsol's converged potential, without further self-consistency. The self-consistent run, which gives the work function, has a Gaussian smearing of 0.06 eV, and k-points that span 60 Å or more. In its fixed potential we took the bands and their slopes at 1403 k-points in r²SCAN, on a mesh that is 3 times as fine near the Fermi level. Our own script then continued each level linearly across its cell of that mesh, found the chemical potential at 300 K, and averaged the number of open channels over the electrons' energies. The bulk's values are calculated likewise, along the same direction. The nominal thickness is that of a layer that holds the conductor's atoms at the bulk's mean volume for an atom. The excess energy is at 0 K, over as much of the bulk crystal as its atoms make. 1 fΩ m² is 10⁻¹⁵ Ω m², and one quantum is 77.5 µS.", "structure_found_by": "It's a flat cut through the crystal. It keeps r²SCAN's bulk lattice along its plane, in the shortest repeat. PBEsol relaxed all its atoms, both as cut and from a shaken start with no symmetry. The shaken one ended no lower, to within 4 meV, so r²SCAN then relaxed the other. Longer repeats and other packings weren't searched, so it needn't be the lowest form, and a real film might reconstruct or break up. r²SCAN's relaxation has 0.1 eV of smearing, and k-points that span 40 Å or more. With those it also tried a start with parallel moments and one with mixed signs. No moment of 0.1 μB stayed that lowers the cell by 3 meV, so the final runs start with no spin.", "tests": "Our sums gave free electrons' exact conductance within 1% in one, two and three dimensions, but they can miscount at a node or a small gap, usually upwards, unless the mesh there is very fine. Several metals' bulk conductances are within about 1% of those that a second code, our DFT code, gave by another method, and CoSi's and CuAl2's within 3%. A finer mesh moved most tested bulks' by at most about 1%. In seven films, of Cu, Ru, Mo, NiAl, MoP, CoSi and NbAs, a cutoff of 600 eV, 5 Å more vacuum, denser k-points or a finer mesh for the bands moved r²SCAN's conductance by at most 1.1%, its excess energy by 0.4% and its work function by 0.03 eV (0.7%). ", "lab_check": "The conductance hasn't been checked against measurements. The work functions missed our check, on 24 clean faces of ten elements, in films of 1.5 nm or more, against Derry, Kern and Worth's recommended values (as arXiv:1902.07811 quotes them). On average r²SCAN's were 0.28 eV (5.9%) off, PBEsol's 0.20 eV (4.2%) and RPBE's 0.41 eV (8.7%), mostly too low, where our mark was 5%. Their changes between faces were 38 to 43% off, against a mark of 35%, though about 89% had the right sign.", "results": {"r²SCAN": {"ballistic_conductance_along": {"[1-210]": {"in_quanta_of_2e2_over_h_per_nm_of_width": 12.3, "per_area_of_the_cross_section_per_fOhm_m2": 1.33, "the_bulk's_per_fOhm_m2": 1.11, "over_the_bulk's": 1.2, "quanta_with_the_chemical_potential_shifted_by_eV": {"-0.2": 14.0, "-0.1": 13.1, "+0.1": 11.8, "+0.2": 11.8}, "conductivity_over_the_bulk's_if_all_states_had_one_lifetime": 1.06}, "[0001]": {"in_quanta_of_2e2_over_h_per_nm_of_width": 9.71, "per_area_of_the_cross_section_per_fOhm_m2": 1.05, "the_bulk's_per_fOhm_m2": 1.51, "over_the_bulk's": 0.694, "quanta_with_the_chemical_potential_shifted_by_eV": {"-0.2": 12.0, "-0.1": 10.8, "+0.1": 8.55, "+0.2": 7.88}, "conductivity_over_the_bulk's_if_all_states_had_one_lifetime": 0.382}}, "density_of_states_at_the_chemical_potential_per_eV_and_atom_of_the_conductor": 1.01, "the_bulk's_density_of_states": 0.708, "work_function_eV": 4.69, "excess_energy_eV_per_atom": 0.801, "excess_energy_per_nominal_surface_J_m2": 3.13}, "PBEsol": {"lengths_scaled_by": 0.9967, "ballistic_conductance_along": {"[1-210]": {"in_quanta_of_2e2_over_h_per_nm_of_width": 12.5, "per_area_of_the_cross_section_per_fOhm_m2": 1.36, "the_bulk's_per_fOhm_m2": 1.16, "over_the_bulk's": 1.18, "quanta_with_the_chemical_potential_shifted_by_eV": {"-0.2": 14.4, "-0.1": 13.4, "+0.1": 12.0, "+0.2": 12.5}, "conductivity_over_the_bulk's_if_all_states_had_one_lifetime": 1.07}, "[0001]": {"in_quanta_of_2e2_over_h_per_nm_of_width": 10.1, "per_area_of_the_cross_section_per_fOhm_m2": 1.1, "the_bulk's_per_fOhm_m2": 1.54, "over_the_bulk's": 0.715, "quanta_with_the_chemical_potential_shifted_by_eV": {"-0.2": 12.2, "-0.1": 10.9, "+0.1": 8.78, "+0.2": 8.39}, "conductivity_over_the_bulk's_if_all_states_had_one_lifetime": 0.409}}, "density_of_states_at_the_chemical_potential_per_eV_and_atom_of_the_conductor": 1.01, "the_bulk's_density_of_states": 0.742, "work_function_eV": 4.78, "excess_energy_eV_per_atom": 0.843, "excess_energy_per_nominal_surface_J_m2": 3.31}, "RPBE": {"lengths_scaled_by": 1.0086, "ballistic_conductance_along": {"[1-210]": {"in_quanta_of_2e2_over_h_per_nm_of_width": 12.3, "per_area_of_the_cross_section_per_fOhm_m2": 1.32, "the_bulk's_per_fOhm_m2": 1.1, "over_the_bulk's": 1.2, "quanta_with_the_chemical_potential_shifted_by_eV": {"-0.2": 14.1, "-0.1": 13.1, "+0.1": 11.7, "+0.2": 12.0}, "conductivity_over_the_bulk's_if_all_states_had_one_lifetime": 1.08}, "[0001]": {"in_quanta_of_2e2_over_h_per_nm_of_width": 9.97, "per_area_of_the_cross_section_per_fOhm_m2": 1.07, "the_bulk's_per_fOhm_m2": 1.49, "over_the_bulk's": 0.717, "quanta_with_the_chemical_potential_shifted_by_eV": {"-0.2": 12.1, "-0.1": 10.9, "+0.1": 8.51, "+0.2": 7.92}, "conductivity_over_the_bulk's_if_all_states_had_one_lifetime": 0.402}}, "density_of_states_at_the_chemical_potential_per_eV_and_atom_of_the_conductor": 1.06, "the_bulk's_density_of_states": 0.775, "work_function_eV": 4.53, "excess_energy_eV_per_atom": 0.717, "excess_energy_per_nominal_surface_J_m2": 2.75}, "PBEsol+SOC": {"lengths_scaled_by": 0.9967, "ballistic_conductance_along": {"[1-210]": {"in_quanta_of_2e2_over_h_per_nm_of_width": 10.5, "per_area_of_the_cross_section_per_fOhm_m2": 1.14, "the_bulk's_per_fOhm_m2": 0.973, "over_the_bulk's": 1.17, "quanta_with_the_chemical_potential_shifted_by_eV": {"-0.2": 12.2, "-0.1": 11.5, "+0.1": 10.5, "+0.2": 11.0}, "conductivity_over_the_bulk's_if_all_states_had_one_lifetime": 0.976}, "[0001]": {"in_quanta_of_2e2_over_h_per_nm_of_width": 8.57, "per_area_of_the_cross_section_per_fOhm_m2": 0.929, "the_bulk's_per_fOhm_m2": 0.994, "over_the_bulk's": 0.934, "quanta_with_the_chemical_potential_shifted_by_eV": {"-0.2": 10.8, "-0.1": 10.2, "+0.1": 7.81, "+0.2": 7.43}, "conductivity_over_the_bulk's_if_all_states_had_one_lifetime": 0.532}}, "density_of_states_at_the_chemical_potential_per_eV_and_atom_of_the_conductor": 0.961, "the_bulk's_density_of_states": 0.667}}, "agreement_on_the_conductance_per_area": {"[1-210]": {"range_across_methods_as_percent_of_their_mean": 17, "it_is": "above the bulk's in every method"}, "[0001]": {"range_across_methods_as_percent_of_their_mean": 16, "it_is": "below the bulk's in every method"}}, "inside_the_film": {"about": "In r²SCAN. The shares of the conductance along [1-210] weigh each state by its projections on the atoms' spheres, which favour d orbitals.", "layers": 6, "spacings_of_the_top_layers_in_the_bulk_and_here_A": [[0.796, 0.679], [1.592, 1.588], [0.796, 0.799]], "percent_of_the_conductance_by_layer_from_the_top": [["Re", 19.8], ["Re", 15.2], ["Re", 15.0], ["Re", 15.0], ["Re", 15.2], ["Re", 19.8]]}, "structure_in_r²SCAN": {"repeat_A": [[2.7583, 0.0, 0.0], [0.0, 4.462, 0.0]], "currents'_directions": {"[1-210]": [1.0, 0.0, 0.0], "[0001]": [0.0, 1.0, 0.0]}, "atoms_A": [["Re", 1.379, 3.346, 7.633], ["Re", 0.0, 1.115, 8.313], ["Re", 0.0, 3.346, 9.9], ["Re", 1.379, 1.115, 10.7], ["Re", 1.379, 3.346, 12.287], ["Re", 0.0, 1.115, 12.967]]}, "run_times": ["r²SCAN relaxation of a bulk crystal, in VASP, 2 runs (2 atoms): 23 to 32 s each on 16 vCPUs (AMD EPYC).", "r²SCAN bands of a bulk crystal, in VASP (2 atoms): 216 s on 16 vCPUs (AMD EPYC).", "PBEsol relaxation of a bulk crystal, in VASP, 2 runs (2 atoms): 10 to 29 s each on 16 vCPUs (AMD EPYC).", "PBEsol bands of a bulk crystal, in VASP (2 atoms): 91 s on 16 vCPUs (Intel Xeon).", "RPBE relaxation of a bulk crystal, in VASP, 2 runs (2 atoms): 10 to 31 s each on 16 vCPUs (AMD EPYC, Intel Xeon).", "RPBE bands of a bulk crystal, in VASP (2 atoms): 67 s on 16 vCPUs (AMD EPYC).", "PBEsol bands with spin–orbit coupling of a bulk crystal, in VASP (2 atoms): 320 s on 16 vCPUs (Intel Xeon).", "PBEsol relaxation of a film, in VASP, 2 runs (6 atoms): 132 to 252 s each on 16 vCPUs (Intel Xeon).", "r²SCAN relaxation of a film, in VASP (6 atoms): 365 s on 16 vCPUs (AMD EPYC).", "r²SCAN single point of a film, in VASP, 2 runs (6 atoms): 459 to 486 s each on 16 vCPUs (AMD EPYC, Intel Xeon).", "r²SCAN bands of a film, in VASP (6 atoms): 3,478 s on 16 vCPUs (AMD EPYC).", "r²SCAN single point of a bulk crystal, in VASP (2 atoms): 50 s on 16 vCPUs (Intel Xeon).", "PBEsol bands of a film, in VASP (6 atoms): 2,211 s on 16 vCPUs (AMD EPYC).", "PBEsol single point of a bulk crystal, in VASP (2 atoms): 57 s on 16 vCPUs (AMD EPYC).", "RPBE bands of a film, in VASP (6 atoms): 1,319 s on 16 vCPUs (AMD EPYC).", "RPBE single point of a bulk crystal, in VASP (2 atoms): 52 s on 16 vCPUs (AMD EPYC).", "PBEsol bands with spin–orbit coupling of a film, in VASP (6 atoms): 8,142 s on 16 vCPUs (AMD EPYC)."]}